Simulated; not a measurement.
{"formula": "ZnSc2S4", "space_group": "Fd-3m", "property": "point defect", "of": {"defect": "S on Zn's site"}, "method": {"name": "HSE06 supercell at one k-point, with the atoms held where r²SCAN left them after a search in PBEsol, and corrected for its size", "program": "VASP 6.6.1, with our DFT code for the band gap and the permittivities, and pydefect 0.10.1 for the correction", "known_error": "This sort of defect wasn't checked systematically, but donors' levels deeper than 0.1 eV were 0.3 eV from measured ones on average, and anion vacancies' 0.5 eV."}, "notes": ["Only the nearest neighbours are listed, so longer bonds may be left out."], "caution": "Some of these results are doubtful; see the notes after them.", "structure": {"origin_choice": 2, "cell": {"a": 10.491}, "sites": [["Zn", "8a", 0.125, 0.125, 0.125], ["Sc", "16d", 0.5, 0.5, 0.5], ["S", "32e", 0.2545, 0.2545, 0.2545]], "relaxed_in": "r²SCAN", "starting_structure": "a calculated one from the Materials Project"}, "values": {"host_band_gap_eV": 1.57, "stable_charges": [2, 1, 0], "further_charges_may_be_stable": true, "transition_levels": [{"charges": "+2/+1", "above_valence_band_eV": 0.02, "below_conduction_band_eV": 1.55}, {"charges": "+1/0", "above_valence_band_eV": 0.42, "below_conduction_band_eV": 1.15}]}, "ground_state": {"method": "r²SCAN", "program": "our DFT code", "energy_above_hull_meV_per_atom": 3, "magnetic_order": "none"}, "notes_on_the_results": {"notes": ["Charges from +4 to 0 were calculated, in a supercell of 56 atoms whose images lie 10.5 Å apart. There, at one mean-value k-point, away from Γ, VASP relaxed 16 defect structures with PBEsol, and then, with r²SCAN, the best at each charge that the defect held. A relaxation stops, often at its first step in the second functional, once it is predicted to gain under 4 meV more in the first or 8 meV in the second, and that gain is counted. One that runs out of steps may have up to 50 meV left. The size correction (after Kumagai and Oba) uses a static permittivity of 15.4.", "VASP then ran HSE06 on three of the defect's structures and on the perfect cell, with the atoms held. Those are the states that were stable in r²SCAN or might become so, and the hybrid hasn't tested any other charge. The valence-band top is the perfect cell's highest level, moved by r²SCAN's step from its k-point to the true top, and the gap of 1.6 eV is HSE06's by our DFT code.", "As the Fermi level rises through the gap, the defect's charge goes from +2 to +1, then 0. (+2/+1) lies 0.02 eV above the valence-band top and 1.55 eV below the conduction-band bottom. (+1/0) lies 0.42 eV above the valence-band top and 1.15 eV below the conduction-band bottom. No negative state was found to be stable in the gap.", "Counting from the valence-band top, the study from r²SCAN's energies, in the same gap, has (+2/+1) at 0.19 eV; (+1/0) at 0.42 eV.", "At a charge of +2, it has 4 S at 1.99 to 2.53 Å, where Zn had 4 S at 2.35 Å. At a charge of +1, with one unpaired electron and 41% of the atoms' spin on one S, it has 2 S at 2.06 to 2.11 Å, where Zn had 4 S at 2.35 Å (of which 2 S are now 2.67 to 2.91 Å away), and lies 0.5 Å off the site. At a charge of 0, it has 3 S at 2.20 to 2.33 Å, where Zn had 4 S at 2.35 Å (of which 1 S is now 3.31 Å away), and lies 0.8 Å off the site.", "At a charge of +2, HSE06 leaves a force of 0.7 eV/Å, net of any in the perfect cell, on an atom, so that state might gain up to some tenths of an eV by relaxing.", "No run was made at a negative charge, since the search stops where PBEsol shows no level of the defect's own for more electrons, so such a state isn't ruled out. That near the valence-band top, and at so high a charge, (+2/+1) may not lie in the gap at all, given the error of the correction for the cell's size.", "The remaining notes are on the crystal's structure and ground state.", "Learned potentials relaxed some other structures of this formula and put them higher, and DFT didn't calculate them, so one may still be lower.", "At its size, the gap in r²SCAN is typically 20 to 40% too narrow, by our tests, and can be under half the real one."]}, "run_times": {"this_property": ["Our DFT code, r²SCAN single point (14 atoms, 3×3×3 k-mesh): 7 s on 4 vCPUs (AMD EPYC).", "Our DFT code, HSE06 single point (14 atoms, 4×4×4 k-mesh): 33 s on 16 vCPUs (AMD EPYC).", "Our DFT code, r²SCAN single point with band energies (14 atoms, 4×4×4 k-mesh, bands at 4 k-points): 10 s on 4 vCPUs (AMD EPYC).", "Our DFT code, r²SCAN DFPT Γ-point phonons, permittivity and Born charges with their ground state (14 atoms, 5×5×5 k-mesh, further k-points of its own for the field's response): 49 s on 16 vCPUs (AMD EPYC).", "pydefect, finite-size charge corrections, 16 runs: 2 to 4 s each on 4 vCPUs, summing to 44 s.", "Its runs, timed or not, include those on the perfect crystal, and the semilocal search for the defect's structures."]}}